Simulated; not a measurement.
{"material": "Tl(0001) on TiAl-ended Ti₃AlN(001) (antiperovskite structure)", "family": "metal films on conducting carbides and nitrides", "design": {"metal": "Tl(0001)", "substrate": "Ti3AlN(001):TiAl"}, "interface": "Tl(0001) on TiAl-ended Ti₃AlN(001) (antiperovskite structure)", "metal_structure": "hcp", "model": "A clean film on a clean face, at 0 K. It is strained to a common cell with at least six of its atoms to a layer, and never to a smaller one or a multiple of that, even where the two lattices match, so it usually meets the face at many different sites. The work of adhesion is the work to part them, or twice the metal's surface energy if that is less. The contact angle follows from it by the Young–Dupré equation.", "method": "r²SCAN+rVV10 with PAW at 450 eV, in the DFT code. The learned potential PET-MAD searched for the face's reconstruction and the film's placing, and DFT relaxed the lowest that it found, with the ceramic's lower half held and the film's outer layers rigid. There is no dipole correction. Each material's crystal and surface energy, and an insulator's band edges, were calculated once beforehand, and aren't among this design's timed runs.", "check_against_measurements": {"summary": "The work of adhesion was compared with published wetting, mostly read at second hand (Samsonov 1980, Xiao 1996, Nicholas 1998, Frage 2002, and others). Nearly all is of liquid drops, whose works were divided by 0.78, the median ratio of the liquids' measured tensions to the calculated surface energies. Only six pairs on these crystals were scored, too few for a verdict. Changes between Ag, Cu, Co and Ni on TiN were 0.89 J/m² off, against 1.68 for predicting none. The one change of substrate was 2.7 J/m² off, against a single doubtful angle for Co on ZrN, so the least change is supported only for a change of metal. On TiN and TiC, Ag, Cu, Co and Sn came out 0.5 to 1.2 J/m² too high. Pairs that reacted in the laboratory or were disputed were left out, though some are allowed here, such as Co on TiC. The angle was not scored, and the height is unchecked. Those six are all on the rock salt structure. Two that were found later, Cu on Mo₂C and Ag on Ti₂SnC, were missed by 0.1 and 0.2 J/m². The second was calculated to wet fully, so its value is just twice silver's surface energy. The other structures are unchecked, as are films of Sb, Bi and compounds.", "properties": {"work of adhesion": {"bar": "missed, with an error in a change of 1.30 J/m² where at most 0.45 was allowed, on 4 independent changes where 8 were needed", "least_change_taken_as_resolved": "1.5 J/m²"}}}, "warnings": ["This face's ending names its highest atoms, or an ionic crystal's highest cation, which needn't make up its whole outer plane."], "work_of_adhesion_J_per_m2": 0.94, "work_to_part_J_per_m2": 1.57, "work_to_part_before_sides_relax_J_per_m2": 1.72, "work_to_part_by_PET_MAD_J_per_m2": 1.33, "given_back_as_sides_relax_J_per_m2": {"film": 0.12, "ceramic": 0.03}, "contact_angle_degrees": 0, "metal_surface_energy_J_per_m2": 0.47, "ceramic_surface_energy_mean_of_both_faces_J_per_m2": 2.02, "first_layer_above_highest_ceramic_atom_angstrom": 2.41, "first_layer_to_nearest_ceramic_atom": {"Tl–Ti": {"least_angstrom": 2.94, "mean_angstrom": 2.96, "film_atoms": 11, "film_atoms_near_the_least": 11, "near_means_within_angstrom": 0.35}, "Tl–Al": {"least_angstrom": 3.0, "mean_angstrom": 3.06, "film_atoms": 11, "film_atoms_near_the_least": 11, "near_means_within_angstrom": 0.35}, "Tl–N": {"least_angstrom": 4.76, "mean_angstrom": 4.81, "film_atoms": 11, "film_atoms_near_the_least": 11, "near_means_within_angstrom": 0.35}}, "in_the_top_angstrom_of_a_cell_of_the_bare_face": "1 Ti and 1 Al", "area_angstrom2": 117.9, "film_principal_strains": [0.0588, -0.0394], "angle_as_laid_between_film_shortest_in_plane_bond_and_face_shortest_repeat_degrees": 12.5, "k_mesh": [5, 2, 1], "crystals": ["Ti₃AlN is indexed in Pm-3m, with a = 4.105 Å, as DFT relaxed it. It started from the Materials Project's entry mp-10675, which PET-MAD relaxed first."], "structure_relaxed_by_PET_MAD": {"cell_angstrom": [[4.105, 4.105, 0.0], [-16.419, 12.314, 0.0], [0.0, 0.0, 28.109]], "elements": ["Ti", "Ti", "Ti", "Ti", "Ti", "Ti", "Ti", "Al", "Al", "Al", "Al", "Al", "Al", "Al", "Ti", "Ti", "Ti", "Ti", "Ti", "Ti", "Ti", "Ti", "Ti", "Ti", "Ti", "Ti", "Ti", "Ti", "N", "N", "N", "N", "N", "N", "N", "Ti", "Ti", "Ti", "Ti", "Ti", "Ti", "Ti", "Al", "Al", "Al", "Al", "Al", "Al", "Al", "Ti", "Ti", "Ti", "Ti", "Ti", "Ti", "Ti", "Ti", "Ti", "Ti", "Ti", "Ti", "Ti", "Ti", "N", "N", "N", "N", "N", "N", "N", "Tl", "Tl", "Tl", "Tl", "Tl", "Tl", "Tl", "Tl", "Tl", "Tl", "Tl", "Tl", "Tl", "Tl", "Tl", "Tl", "Tl", "Tl", "Tl", "Tl", "Tl", "Tl", "Tl", "Tl", "Tl", "Tl", "Tl", "Tl", "Tl", "Tl", "Tl", "Tl", "Tl", "Tl", "Tl", "Tl", "Tl", "Tl", "Tl", "Tl", "Tl", "Tl", "Tl", "Tl"], "positions_angstrom": [[-10.246, 10.274, 11.838], [-6.163, 6.156, 11.84], [-6.162, 10.256, 11.838], [-2.048, 2.06, 11.844], [-2.039, 6.17, 11.837], [-10.252, 14.37, 11.842], [2.05, 2.047, 11.835], [-12.302, 12.316, 11.711], [-8.213, 8.197, 11.705], [-8.193, 12.326, 11.71], [-4.089, 4.116, 11.711], [-4.112, 8.203, 11.706], [-12.321, 16.408, 11.707], [0.007, 4.108, 11.712], [-10.243, 12.319, 9.769], [-6.173, 8.204, 9.764], [-10.257, 8.209, 9.769], [-2.035, 4.109, 9.77], [-2.046, 8.211, 9.77], [-14.372, 12.311, 9.768], [2.043, 4.102, 9.769], [-12.311, 10.275, 9.767], [-8.217, 6.136, 9.764], [-8.211, 10.261, 9.767], [0.002, 6.169, 9.769], [-4.106, 6.159, 9.768], [-12.319, 14.354, 9.769], [-0.006, 2.039, 9.768], [-10.26, 10.264, 9.773], [-6.16, 6.155, 9.775], [-6.16, 10.259, 9.774], [-2.053, 2.053, 9.778], [-2.051, 6.16, 9.773], [-10.261, 14.367, 9.777], [2.049, 2.049, 9.772], [-10.262, 10.262, 7.698], [-6.157, 6.157, 7.698], [-6.157, 10.262, 7.698], [-2.052, 2.052, 7.698], [-2.052, 6.157, 7.698], [-10.262, 14.366, 7.698], [2.052, 2.052, 7.698], [-12.314, 12.314, 7.698], [-8.209, 8.209, 7.698], [-8.209, 12.314, 7.698], [-4.105, 4.105, 7.698], [-4.105, 8.209, 7.698], [0.0, 0.0, 7.698], [0.0, 4.105, 7.698], [-10.262, 12.314, 5.819], [-6.157, 8.21, 5.819], [-10.262, 8.21, 5.819], [-2.052, 4.105, 5.819], [-2.052, 8.21, 5.819], [-14.366, 12.314, 5.819], [2.052, 4.105, 5.819], [-12.314, 10.262, 5.82], [-8.209, 6.157, 5.82], [-8.209, 10.262, 5.82], [0.0, 6.157, 5.82], [-4.104, 6.157, 5.82], [-12.314, 14.366, 5.82], [0.0, 2.052, 5.82], [-10.261, 10.262, 5.5], [-6.156, 6.158, 5.5], [-6.156, 10.262, 5.5], [-2.052, 2.053, 5.5], [-2.052, 6.158, 5.5], [-10.261, 14.367, 5.5], [2.053, 2.053, 5.5], [-6.619, 16.836, 14.334], [-7.475, 13.563, 14.385], [-9.232, 19.578, 14.4], [-10.035, 16.247, 14.247], [-16.054, 18.069, 14.32], [-12.538, 18.754, 14.267], [-18.56, 20.623, 14.231], [-15.228, 21.317, 14.394], [-21.098, 23.242, 14.354], [-17.867, 24.116, 14.345], [-20.468, 26.637, 14.225], [-8.973, 14.661, 17.049], [-5.556, 15.36, 17.039], [-11.582, 17.212, 17.01], [-8.209, 17.956, 17.064], [-14.143, 19.82, 17.058], [-10.848, 20.588, 17.063], [-16.801, 22.464, 17.059], [-13.43, 23.236, 17.039], [-19.433, 25.069, 17.026], [-20.142, 21.677, 17.029], [-22.757, 24.307, 17.061], [-7.448, 16.127, 19.851], [-8.195, 12.769, 19.851], [-10.06, 18.739, 19.851], [-10.807, 15.381, 19.851], [-16.777, 17.247, 19.851], [-13.419, 17.993, 19.851], [-19.389, 19.859, 19.851], [-16.031, 20.605, 19.851], [-22.002, 22.471, 19.851], [-18.643, 23.217, 19.851], [-21.255, 25.829, 19.851], [-10.185, 13.391, 22.61], [-6.826, 14.137, 22.61], [-12.797, 16.003, 22.61], [-9.439, 16.749, 22.61], [-15.409, 18.615, 22.61], [-12.051, 19.361, 22.61], [-18.021, 21.227, 22.61], [-14.663, 21.973, 22.61], [-20.633, 23.839, 22.61], [-21.38, 20.481, 22.61], [-23.992, 23.093, 22.61]]}, "structure_relaxed_by_DFT": {"cell_angstrom": [[4.105, 4.105, 0.0], [-16.419, 12.314, 0.0], [0.0, 0.0, 28.109]], "elements": ["Ti", "Ti", "Ti", "Ti", "Ti", "Ti", "Ti", "Al", "Al", "Al", "Al", "Al", "Al", "Al", "Ti", "Ti", "Ti", "Ti", "Ti", "Ti", "Ti", "Ti", "Ti", "Ti", "Ti", "Ti", "Ti", "Ti", "N", "N", "N", "N", "N", "N", "N", "Ti", "Ti", "Ti", "Ti", "Ti", "Ti", "Ti", "Al", "Al", "Al", "Al", "Al", "Al", "Al", "Ti", "Ti", "Ti", "Ti", "Ti", "Ti", "Ti", "Ti", "Ti", "Ti", "Ti", "Ti", "Ti", "Ti", "N", "N", "N", "N", "N", "N", "N", "Tl", "Tl", "Tl", "Tl", "Tl", "Tl", "Tl", "Tl", "Tl", "Tl", "Tl", "Tl", "Tl", "Tl", "Tl", "Tl", "Tl", "Tl", "Tl", "Tl", "Tl", "Tl", "Tl", "Tl", "Tl", "Tl", "Tl", "Tl", "Tl", "Tl", "Tl", "Tl", "Tl", "Tl", "Tl", "Tl", "Tl", "Tl", "Tl", "Tl", "Tl", "Tl", "Tl", "Tl"], "positions_angstrom": [[-10.208, 10.317, 11.841], [-6.163, 6.171, 11.839], [-6.147, 10.249, 11.842], [-2.016, 2.074, 11.836], [-1.995, 6.217, 11.842], [-10.232, 14.408, 11.835], [2.039, 2.04, 11.849], [-12.292, 12.334, 11.724], [-8.216, 8.207, 11.727], [-8.175, 12.351, 11.74], [-4.066, 4.141, 11.744], [-4.105, 8.205, 11.725], [-12.326, 16.407, 11.738], [0.015, 4.124, 11.722], [-10.234, 12.331, 9.775], [-6.171, 8.204, 9.777], [-10.25, 8.217, 9.777], [-2.028, 4.122, 9.777], [-2.036, 8.218, 9.78], [-14.372, 12.314, 9.78], [2.048, 4.102, 9.778], [-12.297, 10.288, 9.777], [-8.216, 6.144, 9.777], [-8.202, 10.274, 9.78], [0.016, 6.184, 9.776], [-4.096, 6.172, 9.777], [-12.315, 14.365, 9.778], [-0.001, 2.045, 9.78], [-10.249, 10.274, 9.765], [-6.157, 6.156, 9.765], [-6.159, 10.261, 9.766], [-2.046, 2.059, 9.764], [-2.039, 6.17, 9.766], [-10.254, 14.375, 9.764], [2.049, 2.049, 9.768], [-10.262, 10.262, 7.698], [-6.157, 6.157, 7.698], [-6.157, 10.262, 7.698], [-2.052, 2.052, 7.698], [-2.052, 6.157, 7.698], [-10.262, 14.366, 7.698], [2.052, 2.052, 7.698], [-12.314, 12.314, 7.698], [-8.209, 8.209, 7.698], [-8.209, 12.314, 7.698], [-4.105, 4.105, 7.698], [-4.105, 8.209, 7.698], [0.0, 0.0, 7.698], [0.0, 4.105, 7.698], [-10.262, 12.314, 5.819], [-6.157, 8.21, 5.819], [-10.262, 8.21, 5.819], [-2.052, 4.105, 5.819], [-2.052, 8.21, 5.819], [-14.366, 12.314, 5.819], [2.052, 4.105, 5.819], [-12.314, 10.262, 5.82], [-8.209, 6.157, 5.82], [-8.209, 10.262, 5.82], [0.0, 6.157, 5.82], [-4.104, 6.157, 5.82], [-12.314, 14.366, 5.82], [0.0, 2.052, 5.82], [-10.261, 10.262, 5.5], [-6.156, 6.158, 5.5], [-6.156, 10.262, 5.5], [-2.052, 2.053, 5.5], [-2.052, 6.158, 5.5], [-10.261, 14.367, 5.5], [2.053, 2.053, 5.5], [-6.501, 16.88, 14.249], [-7.357, 13.644, 14.383], [-9.225, 19.549, 14.4], [-10.005, 16.266, 14.16], [-16.004, 18.172, 14.225], [-12.504, 18.758, 14.168], [-18.496, 20.661, 14.133], [-15.131, 21.424, 14.394], [-21.099, 23.232, 14.326], [-17.86, 24.103, 14.309], [-20.424, 26.686, 14.123], [-9.153, 14.49, 16.902], [-5.714, 15.205, 16.899], [-11.749, 17.052, 16.885], [-8.351, 17.737, 16.929], [-14.311, 19.639, 16.912], [-11.071, 20.453, 16.919], [-16.977, 22.279, 16.933], [-13.578, 23.08, 16.894], [-19.643, 24.93, 16.894], [-20.29, 21.472, 16.903], [-22.952, 24.137, 16.939], [-7.432, 16.151, 19.614], [-8.178, 12.793, 19.614], [-10.044, 18.763, 19.614], [-10.79, 15.405, 19.614], [-16.76, 17.27, 19.614], [-13.402, 18.017, 19.614], [-19.372, 19.883, 19.614], [-16.014, 20.629, 19.614], [-21.984, 22.495, 19.614], [-18.626, 23.241, 19.614], [-21.238, 25.853, 19.614], [-10.168, 13.415, 22.373], [-6.81, 14.161, 22.373], [-12.78, 16.027, 22.373], [-9.422, 16.773, 22.373], [-15.392, 18.639, 22.373], [-12.034, 19.385, 22.373], [-18.004, 21.251, 22.373], [-14.646, 21.997, 22.373], [-20.616, 23.863, 22.373], [-21.362, 20.504, 22.373], [-23.975, 23.117, 22.373]]}, "work_of_adhesion_is_capped": "The calculated work to part is larger than the metal's own work of cohesion, so the work of adhesion is the latter. The work to part is the interface's, and a margin of under about 0.1 J/m² doesn't settle which would break first.", "run_times": ["search of a film's placings with PET-MAD (114 atoms): 76 s on 16 vCPUs (AMD EPYC).", "r²SCAN+rVV10 relaxation of a slab, 5 runs (44 to 114 atoms): 58 to 566 s each on 16 vCPUs (AMD EPYC, Intel Xeon)."]}